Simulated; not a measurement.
{"step": "Co(CO)2(NO)* → Co(CO)2* + NO*", "face": "CoSi(100)", "about": "Part of a network of reactions for the thermal atomic layer deposition of CoSi on itself. The slab was cut from the crystal at rev-vdW-DF2's lattice (a = 4.419 Å), and is 7.5 Å thick, with its lowest 50% of atoms held and Co and Si outermost. In rev-vdW-DF2 it had the lowest surface energy, by only 1 to 3%, of 29 endings of 6 low-index faces that aren't polar, each in its smallest cell, at chemical potentials midway between those of the film's equilibria with its two neighbouring solids. In rev-vdW-DF2's tests of this slab with Cl, CO and an adatom, a finer k-mesh than the energies' moved an energy of adsorption by up to 0.008 eV (0.5%), a wider cell (where the site was the same) by 0.005 eV (0.3%), and more held layers by 0.01 eV (0.7%), where the percentages are of those energies' mean size. The clean slab has no moment in rev-vdW-DF2, but r²SCAN+rVV10 has a magnetic state that is 20 meV an atom lower, which isn't used.", "method": "Plane-wave PAW DFT in our DFT code. rev-vdW-DF2 made the structures and vibrations, from starts that learned potentials proposed, and r²SCAN+rVV10, optB88-vdW and RPBE are single points on those structures. optB88-vdW is close kin to rev-vdW-DF2, so their agreement shows little, and RPBE has no dispersion, so it binds large fragments too weakly. A star marks what is adsorbed. Each fragment is alone in its cell on a clean face, where a film that grows is crowded and rough. Energies are electronic, with no zero-point energy unless they say so. The slab is Co48Si48, with its lowest 48 atoms held, in a cell of 1.17 nm² by 25 Å, with a dipole correction. Its k-mesh is 2×2 shifted for structures and 3×3 for energies, which are extrapolated from a Gaussian smearing of 0.2 eV. Each energy had a search for lower electronic states. rev-vdW-DF2's also tested for a magnet, and the other methods have spin only where it found one. Wavenumbers are with the slab held still, so by the reduced mass the stretch of a bond to one of its atoms is too low, by up to about half where that atom is much the lighter. Reactants and products are each at their lowest found, and apart, from runs that aren't among those timed here. Atoms count as bonded within 1.22 times the sum of their covalent radii plus 0.1 Å, and hollows of different stacking aren't told apart.", "search": "The learned potential PET-MAD began 18 scans and 40 guesses with the bonds half made, and refined the lowest, which it also tried at 24 other places. Another learned potential climbed from 32 copies of the lowest tops. DFT tried 2 of the lowest paths, and a lower one may exist. Moves between sites and conformers are taken to be faster than the step. One calculator jumped between all these structures, which is the likely cause of any warning on its trajectory's energy.", "known_errors": ["Against 15 barriers of small molecules on Ru, Rh, Ir and NiAl, derived from measurements (three are those of functionals that match molecular beams, one of them RPBE), the mean absolute error was 0.41 eV (46% of the mean size) in rev-vdW-DF2, 0.50 (55%) in r²SCAN+rVV10, 0.35 (39%) in optB88-vdW and 0.16 (18%) in RPBE. On average rev-vdW-DF2 put the 7 from the gas 0.56 eV (77%) too low, the 5 splittings on the surface 0.29 eV (31%) too low and the 3 recombinations 0.28 eV (22%) too high. In rev-vdW-DF2, 29 differences between them of over 0.2 eV (0.87 on average) were 58% off, and 86% had the right sign. So rev-vdW-DF2 missed our pass mark (0.2 eV and 25%, with differences under 50% off and 85% right in sign). RPBE met it. Trends between faces are barely tested. No measured case had a halogen, a precursor or a large ligand, or was on Mo or a silicide.", "In all 26 whole reactions that were checked against tabulated enthalpies (of metal halides, carbonyls and RuO₄), all four methods put the way from the gaseous precursor to the film too far uphill, by a mean 1.6 to 1.9 eV a molecule (47% to 57% of the mean size). Their spread doesn't show this error, and how it's shared among the steps is unknown.", "A random 162 steps were searched again on PET-MAD alone, about three times as hard and from another seed. In rev-vdW-DF2 its top was over 0.1 eV lower (about 14% of a typical barrier) in 24, and that much higher in 11. Only 10 of the lower ones were converged saddles that lead to the products, and those were at most 0.5 eV lower.", "As a test of the program alone, VASP made r²SCAN+rVV10 single points on the same structures for 1099 steps of smaller fragments without spin. Its barriers differed from our DFT code's by a mean 0.004 eV (0.6% of their mean size), and by at most 0.03."], "outcome": "In DFT a rough band between a minimum of the reactants and one of the products showed no saddle above both, so the top is the highest minimum on it.", "top_above_the_reactants_eV": {"rev-vdW-DF2": 0.24, "r²SCAN+rVV10": 0.23, "optB88-vdW": 0.24, "RPBE": 0.18, "range": "0.06 eV, 27% of their mean size (0.01 eV without RPBE)"}, "reaction_energy_eV": {"rev-vdW-DF2": -0.02, "r²SCAN+rVV10": -0.02, "optB88-vdW": -0.01, "RPBE": -0.14, "range": "0.13 eV, of values near zero (0.01 eV without RPBE)", "signs": "too near zero to tell"}, "rates": {"about": "By transition-state theory, at kT/h over the highest in free energy of the top and the two sides, with no tunnelling, diffusion or count of equivalent paths. Where two fragments meet, a constant is per site, and is to be multiplied by both coverages. The adsorbate's atoms vibrate harmonically on a rigid slab, with imaginary modes and those under 50 cm⁻¹ raised to that, which understates the entropy of what is loosely bound.", "°C": [200, 300, 400], "forward": {"rev-vdW-DF2_zero_point_change_to_the_top_eV": 0.0, "rev-vdW-DF2_prefactor_over_the_top_at_300_°C_per_s": "5.1e+13", "log10_rate_constant_per_s": {"rev-vdW-DF2": [11.1, 11.7, 12.1], "r²SCAN+rVV10": [11.2, 11.7, 12.1], "optB88-vdW": [11.1, 11.6, 12.0], "RPBE": [11.8, 12.2, 12.5], "range": [0.7, 0.6, 0.5], "range_without_RPBE": [0.1, 0.1, 0.1]}}, "backward": {"rev-vdW-DF2_zero_point_change_to_the_top_eV": -0.01, "rev-vdW-DF2_prefactor_over_the_top_at_300_°C_per_s": "1.1e+13", "log10_rate_constant_per_s": {"rev-vdW-DF2": [10.3, 10.8, 11.2], "r²SCAN+rVV10": [10.4, 11.0, 11.3], "optB88-vdW": [10.3, 10.9, 11.3], "RPBE": [9.6, 10.3, 10.8], "range": [0.8, 0.7, 0.5], "range_without_RPBE": [0.1, 0.2, 0.1]}}}, "in_rev-vdW-DF2": {"apart": {"Co(CO)2(NO)*": "Co to 3 Co and 2 Si; C to 1 Co; N to 1 Co", "Co(CO)2*": "Co to 2 Co and 2 Si; C to 1 Co", "NO*": "N to 1 Co"}, "along_the_path": {"before": {"eV_against_the_top_on_the_structures_mesh": -0.24, "parting_Co1–N6_Å": 1.86, "bonded": "Co to 3 Co and 2 Si; C to 1 Co; N to 1 Co"}, "top": {"eV_against_the_top_on_the_structures_mesh": 0.0, "parting_Co1–N6_Å": 2.77, "bonded": "Co to 2 Co and 2 Si; C to 1 Co; N to 1 Co"}, "after": {"eV_against_the_top_on_the_structures_mesh": 0.0, "parting_Co1–N6_Å": 2.77, "bonded": "Co to 2 Co and 2 Si; C to 1 Co; N to 1 Co"}}, "at_the_top": {"bonds_to_the_slab_Å": {"Co1–Si(s)": [2.2, 2.33], "Co1–Co(s)": [2.48, 2.73], "C2–Co(s)": [2.01], "N6–Co(s)": [1.66]}, "own_bonds_Å": {"Co1–C2": 1.81, "C2–O3": 1.17, "Co1–C4": 1.76, "C4–O5": 1.16, "N6–O7": 1.17}, "bader_charge_e": -0.73, "bader_charges_e": {"Co1": 0.12, "C2": 0.75, "O3": -1.08, "C4": 0.9, "O5": -1.11, "N6": 0.05, "O7": -0.36}, "work_function_eV": {"clean": 4.79, "with_it": 5.3}, "d_band_centre_of_the_bonded_atoms_when_clean_eV": -1.15, "largest_move_of_a_slab_atom_Å": 0.29, "wavenumbers_cm-1": "48 49 55 58 91 105 158 173 202 260 316 397 405 444 464 484 499 525 1770 1848 1987", "structure_Å": "Co1 0.00 0.00 1.31; C2 0.40 1.62 2.03; O3 0.67 2.31 2.94; C4 0.41 -1.17 2.56; O5 0.73 -1.95 3.35; N6 -2.50 -1.06 1.88; O7 -2.79 -1.13 3.00; Co(s) 0.09 -1.63 -0.87; Si(s) -0.95 0.57 -0.75; Si(s) 1.79 -0.11 0.05; Co(s) 0.59 2.07 0.08; Co(s) -2.39 -1.04 0.22"}}, "notes": ["Another path has a saddle in rev-vdW-DF2, at +0.52 eV from this top."], "run_times": ["a search for a fragment's poses with the learned potential PET-MAD (103 atoms): 1,561 s on 16 vCPUs (AMD EPYC).", "a search for a step's saddles with the learned potential PET-MAD (103 atoms): 3,442 s on 16 vCPUs (AMD EPYC).", "rev-vdW-DF2 search for a saddle and its ends in our DFT code, with the learned potential PET-MAD choosing the steps, 2 runs (103 atoms): 283 to 2,008 s each on 16 vCPUs (AMD EPYC).", "rev-vdW-DF2 relaxation of a slab in our DFT code (96 atoms): 26 s on 16 vCPUs (AMD EPYC).", "rev-vdW-DF2 single point on a slab in our DFT code, with a search for lower electronic states, 3 runs (96 to 103 atoms): 18 to 698 s each on 16 vCPUs (AMD EPYC).", "r²SCAN+rVV10 single point on a slab in our DFT code, with a search for lower electronic states, 2 runs (96 to 103 atoms): 166 to 173 s each on 16 vCPUs (AMD EPYC).", "optB88-vdW single point on a slab in our DFT code, with a search for lower electronic states, 2 runs (96 to 103 atoms): 42 to 77 s each on 16 vCPUs (AMD EPYC).", "RPBE single point on a slab in our DFT code, with a search for lower electronic states, 2 runs (96 to 103 atoms): 36 to 51 s each on 16 vCPUs (AMD EPYC).", "searches for saddles and their ends with a learned potential, and not DFT (103 atoms): 24 s on one shared H100.", "rev-vdW-DF2 force constants of an adsorbate by finite differences in our DFT code, 2 runs (103 atoms): 429 to 661 s each on 16 vCPUs (AMD EPYC)."]}